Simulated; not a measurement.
{"material": "amorphous Ni₆₃Ti₂₁P₁₆", "nominal_atomic_percent": {"Ni": 63.0, "P": 16.0, "Ti": 21.0}, "how_its_cells_were_made": "The learned potential PET-MAD-S 1.6 cooled 6 melts of about 100 atoms (starting temperature 1600 to 1800 K) at 18 to 20 K/ps, with its pressure corrected to DFT's, to 45% of their starting temperature, and then to 300 K in a few ps. VASP, in r²SCAN at one k-point, without spin, then relaxed each glass's atoms and volume at 0 K. So fast a quench leaves more disorder than a real glass has, and the composition may really crystallise or unmix.", "cell": "Number 2 of 6. One cell's values scatter about the glass's.", "atoms_in_the_cell": {"Ni": 63, "P": 16, "Ti": 21}, "structure": {"method": "A learned potential's quench, relaxed in r²SCAN by VASP.", "cubic_cell_side_angstrom": 10.602, "positions_angstrom": {"Ni": [[8.46, 3.28, 3.01], [1.52, 2.73, 7.96], [0.09, 5.34, 0.3], [6.05, 7.43, 2.96], [10.42, 4.33, 6.92], [7.52, 10.55, 10.33], [10.51, 7.42, 9.61], [4.72, 1.17, 2.22], [6.52, 8.86, 5.81], [8.88, 7.85, 5.4], [6.43, 10.08, 7.84], [2.82, 3.96, 4.48], [9.39, 10.01, 1.52], [1.12, 9.3, 0.27], [3.01, 10.11, 2.57], [10.31, 3.44, 9.43], [4.97, 3.43, 3.41], [4.15, 2.67, 0.37], [3.86, 9.69, 6.23], [4.99, 2.88, 5.85], [2.32, 7.93, 9.17], [4.2, 5.87, 3.27], [4.61, 7.67, 5.1], [2.53, 4.58, 0.37], [5.05, 0.8, 9.45], [0.31, 3.32, 3.83], [8.7, 0.16, 8.32], [6.54, 2.74, 1.45], [2.42, 4.84, 6.74], [6.13, 4.57, 7.37], [10.08, 9.37, 3.91], [7.89, 4.48, 9.05], [2.66, 2.84, 2.36], [0.14, 7.02, 4.03], [8.35, 6.02, 7.03], [0.2, 9.59, 8.64], [6.88, 6.51, 5.01], [8.54, 4.01, 0.7], [9.08, 0.95, 3.38], [10.51, 9.55, 6.32], [6.98, 0.33, 2.06], [9.01, 2.55, 5.23], [1.95, 7.81, 2.37], [3.47, 9.73, 0.09], [2.98, 7.27, 6.89], [4.15, 5.85, 8.42], [8.24, 2.19, 9.72], [1.74, 0.71, 6.28], [6.91, 4.0, 5.01], [4.14, 1.15, 7.26], [5.92, 4.73, 0.14], [6.86, 8.17, 9.4], [1.24, 1.07, 3.48], [5.87, 0.49, 5.77], [1.99, 1.0, 0.9], [6.01, 7.07, 7.2], [8.31, 0.06, 5.83], [2.43, 6.59, 4.68], [7.43, 8.5, 1.23], [8.38, 7.09, 3.09], [4.96, 9.87, 4.04], [9.71, 5.23, 2.43], [5.23, 9.36, 1.82]], "P": [[8.55, 1.64, 1.3], [4.33, 4.52, 1.63], [9.8, 5.62, 8.69], [1.93, 9.19, 7.3], [9.02, 8.89, 10.18], [10.41, 0.84, 5.12], [8.23, 3.77, 6.84], [5.6, 9.54, 10.41], [0.87, 9.91, 2.29], [2.82, 2.66, 6.28], [1.86, 2.7, 10.1], [6.09, 2.7, 9.82], [1.75, 6.84, 0.39], [3.97, 8.07, 3.04], [6.21, 6.13, 9.12], [0.93, 5.06, 5.09]], "Ti": [[0.12, 3.0, 1.47], [6.75, 1.92, 7.52], [6.71, 1.75, 4.04], [4.47, 8.64, 8.36], [8.15, 6.35, 0.19], [10.16, 7.62, 1.67], [1.66, 5.38, 8.85], [10.35, 0.81, 10.21], [7.54, 9.33, 3.72], [2.03, 9.04, 4.72], [6.81, 5.12, 2.71], [4.12, 3.38, 8.45], [9.06, 5.25, 4.77], [1.59, 5.29, 2.58], [0.43, 7.05, 6.74], [4.66, 5.34, 5.66], [9.95, 1.78, 7.44], [2.5, 0.46, 8.95], [3.66, 1.32, 4.34], [8.5, 8.46, 7.63], [4.29, 7.0, 0.56]]}}, "density": {"method": "The volume that VASP's r²SCAN gave after the learned potential's quench.", "known_error": "Against 31 measured amorphous metals it was 3% high on average, and its root-mean-square error in a change was 9%.", "g_per_cm3": 7.24}, "resistivity": {"method": "Calculated by the Kubo–Greenwood formula, in r²SCAN without spin, by our plane-wave PAW DFT code, at 500 eV on a shifted 3×3×3 mesh. The formula's delta function is broadened to a half-width of 0.1 eV at 1/e of its height. The conductivity is averaged over the axes. The structure is VASP's relaxed one, with no thermal motion, so the temperature enters only by the Fermi function. Spin–orbit coupling, localisation beyond the cell, and a real sample's impurities, voids and surfaces are left out.", "known_error": "It narrowly missed our bar on 93 measured amorphous metals with under 40% of Mn, Fe and Co. It was about 10% low on average, and the root-mean-square error of the logarithm was 26% (32% among films), against 53% for one constant. By a split made afterwards, the 71 that are based on transition metals give 21% against 28%, with 83% of clearly different pairs in the right order, where our bar is 85%. All ten that measure over 300 µΩ cm came out at 0.4 to 0.7 of that. Only one of the 93 held nitrogen, and none was a boride or phosphide of an early transition metal.", "cautions": ["Some of these results are doubtful; see the notes after them."], "at_300_k_microohm_cm": 204.0, "at_other_broadenings_microohm_cm": {"0.05 eV": 203.0, "0.2 eV": 194.0, "0.4 eV": 185.0}, "notes_on_the_results": {"cautions": ["In this cell, the program found no broadening at which the conductivity is level at 300 K.", "The ten checked alloys that were calculated at over 200 µΩ cm came out at 0.5 to 1.4 of their measured values, and mostly too low."]}}, "density_of_states": {"method": "Our sums over the same levels, in r²SCAN without spin, by our plane-wave PAW DFT code, each broadened by exp(−x²/s²) with s = 0.15 eV, and counting both spins.", "known_error": "It wasn't checked against measurements. A measured Sommerfeld coefficient is larger than the bare one, by the electrons' coupling to vibrations and spins.", "at_the_fermi_level_per_ev_and_atom": 0.67}, "run_times": ["r²SCAN ground state and Kubo–Greenwood sums in our DFT code (100 atoms): 193 s on 16 vCPUs (AMD EPYC)."]}